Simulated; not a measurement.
{"series": "Core levels after adsorption of compounds of W on bare Ir(111)", "what_changes": "the ligands", "about": "These values are gathered from the members' own records, and the series may have further members that aren't given here. A pair of members is compared in the methods that have both. The methods disagree on it if two put it in opposite orders, each by more than any stated margin, and it's otherwise too close to tell if one is within that margin. Signs are counted likewise. A percentage is null where the mean size is within the margin. Agreement between methods doesn't show that they're right.", "quantities": [{"quantity": "W 4f7/2 binding energy from the Fermi level, in eV", "methods_and_checks": ["Plane-wave PAW DFT in VASP 6.6.1, as the difference of total energies with and without a core hole, corrected on a surface for the hole's periodic images. Each functional takes the same structure, which r²SCAN+rVV10 in our DFT code relaxed, mostly from a learned potential's proposal. Each element's binding energies are tied to one measured line, so the functionals' agreement on their size shows little, and it's their changes between members that test them. The runs have a frozen core, and on our test molecules r²SCAN's 2p shifts of Al, Si, P and S were on average 6 to 7% larger than all-electron PySCF's, by up to 0.6 eV, and some metals' were off by as large a share or more. A small shift whose initial- and final-state parts nearly cancel can be off by a larger one. A member with unlike atoms of an element gives the sort that its note names. Unless the quantity names an element, that atom can be of another element from one member to the next, as the one that binds comes first. Outside metals each face has its own zero, its vacuum level, so a change of binding energy between faces includes that of their potentials, and spectra wouldn't show it as it stands. Members can differ in their site and coverage, and their own records have the known errors."], "members": [{"member": "WOCl4", "note": "4f7/2 of W in WOCl4, bonded to O and 4 Cl, and to 2 Ir of the surface; its own record has a doubt; its sort is unchecked against measurements", "r²SCAN": 33.02, "RPBE": 32.88, "PBEsol": 32.84}, {"member": "WCl5", "note": "4f7/2 of W in WCl5, bonded to 5 Cl, and to 3 Ir of the surface; its own record has a doubt; its sort is unchecked against measurements", "r²SCAN": 32.44, "RPBE": 32.38, "PBEsol": 32.38}, {"member": "WCl6", "note": "4f7/2 of W in WCl6, bonded to 6 Cl, and to Ir of the surface; its sort is unchecked against measurements", "r²SCAN": 33.15, "RPBE": 33.01, "PBEsol": 32.97}, {"member": "W(CO)6", "note": "4f7/2 of W in W(CO)6, bonded to 6 C; its sort is unchecked against measurements", "r²SCAN": 31.36, "RPBE": 31.37}, {"member": "W(NtBu)2(NMe2)2", "note": "4f7/2 of W in W(NtBu)2(NMe2)2, bonded to 4 N, and to Ir of the surface; its sort is unchecked against measurements", "r²SCAN": 32.53, "RPBE": 32.39, "PBEsol": 32.35}], "agreement": {"margin": 0.1, "all methods": {"on_each_member's_sign": {"agree": 5, "disagree": 0}, "on_each_pair's_order": {"agree": 9, "disagree": 0, "too_close_to_tell": 1}}, "RPBE against r²SCAN": {"on_each_member's_sign": {"agree": 5, "disagree": 0}, "on_each_pair's_order": {"agree": 9, "disagree": 0, "too_close_to_tell": 1}, "mean_difference": -0.094, "mean_absolute_difference_as_percent_of_the_mean_size": 0.3, "mean_absolute_difference_in_changes_between_members_as_percent_of_their_mean_size": 9.1}, "PBEsol against r²SCAN": {"on_each_member's_sign": {"agree": 4, "disagree": 0}, "on_each_pair's_order": {"agree": 5, "disagree": 0, "too_close_to_tell": 1}, "mean_difference": -0.15, "mean_absolute_difference_as_percent_of_the_mean_size": 0.5, "mean_absolute_difference_in_changes_between_members_as_percent_of_their_mean_size": 13.7}}}, {"quantity": "shift of the named atom's line from the free molecule's, in eV", "methods_and_checks": ["Plane-wave PAW DFT in VASP 6.6.1, as the difference of total energies with and without a core hole, corrected on a surface for the hole's periodic images. Each functional takes the same structure, which r²SCAN+rVV10 in our DFT code relaxed, mostly from a learned potential's proposal. Each element's binding energies are tied to one measured line, so the functionals' agreement on their size shows little, and it's their changes between members that test them. The runs have a frozen core, and on our test molecules r²SCAN's 2p shifts of Al, Si, P and S were on average 6 to 7% larger than all-electron PySCF's, by up to 0.6 eV, and some metals' were off by as large a share or more. A small shift whose initial- and final-state parts nearly cancel can be off by a larger one. A member with unlike atoms of an element gives the sort that its note names. Unless the quantity names an element, that atom can be of another element from one member to the next, as the one that binds comes first. Outside metals each face has its own zero, its vacuum level, so a change of binding energy between faces includes that of their potentials, and spectra wouldn't show it as it stands. Members can differ in their site and coverage, and their own records have the known errors."], "members": [{"member": "WOCl4", "note": "4f7/2 of W in WOCl4, bonded to O and 4 Cl, and to 2 Ir of the surface; counted from free WOCl4's W bonded to O and 4 Cl; its own record has a doubt; its sort is unchecked against measurements", "r²SCAN": -4.31, "RPBE": -4.18, "PBEsol": -3.92}, {"member": "WCl6", "note": "4f7/2 of W in WCl6, bonded to 6 Cl, and to Ir of the surface; counted from free WCl6's W bonded to 6 Cl; its sort is unchecked against measurements", "r²SCAN": -4.46, "RPBE": -4.29, "PBEsol": -4.01}, {"member": "W(NtBu)2(NMe2)2", "note": "4f7/2 of W in W(NtBu)2(NMe2)2, bonded to 4 N, and to Ir of the surface; counted from free W(NtBu)2(NMe2)2's W bonded to 4 N; its sort is unchecked against measurements", "r²SCAN": -0.05, "RPBE": -0.11, "PBEsol": 0.13}], "agreement": {"margin": 0.1, "all methods": {"on_each_member's_sign": {"agree": 2, "disagree": 1}, "on_each_pair's_order": {"agree": 2, "disagree": 0, "too_close_to_tell": 1}}, "RPBE against r²SCAN": {"on_each_member's_sign": {"agree": 2, "disagree": 0, "too_close_to_tell": 1}, "on_each_pair's_order": {"agree": 3, "disagree": 0}, "mean_difference": 0.08, "mean_absolute_difference_as_percent_of_the_mean_size": 4.1, "mean_absolute_difference_in_changes_between_members_as_percent_of_their_mean_size": 5.2}, "PBEsol against r²SCAN": {"on_each_member's_sign": {"agree": 2, "disagree": 0, "too_close_to_tell": 1}, "on_each_pair's_order": {"agree": 2, "disagree": 0, "too_close_to_tell": 1}, "mean_difference": 0.34, "mean_absolute_difference_as_percent_of_the_mean_size": 11.6, "mean_absolute_difference_in_changes_between_members_as_percent_of_their_mean_size": 6.1}}}, {"quantity": "Cl 2p3/2 binding energy from the Fermi level, in eV", "methods_and_checks": ["Plane-wave PAW DFT in VASP 6.6.1, as the difference of total energies with and without a core hole, corrected on a surface for the hole's periodic images. Each functional takes the same structure, which r²SCAN+rVV10 in our DFT code relaxed, mostly from a learned potential's proposal. Each element's binding energies are tied to one measured line, so the functionals' agreement on their size shows little, and it's their changes between members that test them. The runs have a frozen core, and on our test molecules r²SCAN's 2p shifts of Al, Si, P and S were on average 6 to 7% larger than all-electron PySCF's, by up to 0.6 eV, and some metals' were off by as large a share or more. A small shift whose initial- and final-state parts nearly cancel can be off by a larger one. A member with unlike atoms of an element gives the sort that its note names. Unless the quantity names an element, that atom can be of another element from one member to the next, as the one that binds comes first. Outside metals each face has its own zero, its vacuum level, so a change of binding energy between faces includes that of their potentials, and spectra wouldn't show it as it stands. Members can differ in their site and coverage, and their own records have the known errors."], "members": [{"member": "WOCl4", "note": "2p3/2 of Cl in WOCl4, bonded to W, and to Ir of the surface; the mean of 1 at 197.68 and 2 at 198.18 in r²SCAN; its own record has a doubt; its sort is unchecked against measurements", "r²SCAN": 198.01, "RPBE": 198.12, "PBEsol": 198.16}, {"member": "WCl5", "note": "2p3/2 of Cl in WCl5, bonded to W, and to Ir of the surface; the mean of 2 at 198.08 and 2 at 198.47 in r²SCAN; its sort is unchecked against measurements", "r²SCAN": 198.28, "RPBE": 198.42, "PBEsol": 198.48}, {"member": "WCl6", "note": "2p3/2 of Cl in WCl6, bonded to W, and to Ir of the surface; its sort is unchecked against measurements", "r²SCAN": 198.12, "RPBE": 198.24, "PBEsol": 198.3}], "agreement": {"margin": 0.1, "all methods": {"on_each_member's_sign": {"agree": 3, "disagree": 0}, "on_each_pair's_order": {"agree": 3, "disagree": 0}}, "RPBE against r²SCAN": {"on_each_member's_sign": {"agree": 3, "disagree": 0}, "on_each_pair's_order": {"agree": 3, "disagree": 0}, "mean_difference": 0.123, "mean_absolute_difference_as_percent_of_the_mean_size": 0.1, "mean_absolute_difference_in_changes_between_members_as_percent_of_their_mean_size": 11.1}, "PBEsol against r²SCAN": {"on_each_member's_sign": {"agree": 3, "disagree": 0}, "on_each_pair's_order": {"agree": 3, "disagree": 0}, "mean_difference": 0.177, "mean_absolute_difference_as_percent_of_the_mean_size": 0.1, "mean_absolute_difference_in_changes_between_members_as_percent_of_their_mean_size": 18.5}}}, {"quantity": "O 1s binding energy from the Fermi level, in eV", "methods_and_checks": ["Plane-wave PAW DFT in VASP 6.6.1, as the difference of total energies with and without a core hole, corrected on a surface for the hole's periodic images. Each functional takes the same structure, which r²SCAN+rVV10 in our DFT code relaxed, mostly from a learned potential's proposal. Each element's binding energies are tied to one measured line, so the functionals' agreement on their size shows little, and it's their changes between members that test them. The runs have a frozen core, and on our test molecules r²SCAN's 2p shifts of Al, Si, P and S were on average 6 to 7% larger than all-electron PySCF's, by up to 0.6 eV, and some metals' were off by as large a share or more. A small shift whose initial- and final-state parts nearly cancel can be off by a larger one. A member with unlike atoms of an element gives the sort that its note names. Unless the quantity names an element, that atom can be of another element from one member to the next, as the one that binds comes first. Outside metals each face has its own zero, its vacuum level, so a change of binding energy between faces includes that of their potentials, and spectra wouldn't show it as it stands. Members can differ in their site and coverage, and their own records have the known errors."], "members": [{"member": "WOCl4", "note": "1s of O in WOCl4, bonded to W, and to Ir of the surface; its own record has a doubt; its sort is unchecked against measurements", "r²SCAN": 530.23, "RPBE": 530.29, "PBEsol": 530.47}, {"member": "W(CO)6", "note": "1s of O in W(CO)6, bonded to C, and to Ir of the surface; its sort is unchecked against measurements", "r²SCAN": 531.25, "RPBE": 531.24}], "agreement": {"margin": 0.1, "all methods": {"on_each_member's_sign": {"agree": 2, "disagree": 0}, "on_each_pair's_order": {"agree": 1, "disagree": 0}}, "RPBE against r²SCAN": {"on_each_member's_sign": {"agree": 2, "disagree": 0}, "on_each_pair's_order": {"agree": 1, "disagree": 0}, "mean_difference": 0.025, "mean_absolute_difference_as_percent_of_the_mean_size": 0.0, "mean_absolute_difference_in_changes_between_members_as_percent_of_their_mean_size": 6.9}}}, {"quantity": "shift from the substrate's own line, of a surface atom that the species has changed, in eV", "methods_and_checks": ["Plane-wave PAW DFT in VASP 6.6.1, as the difference of total energies with and without a core hole, corrected on a surface for the hole's periodic images. Each functional takes the same structure, which r²SCAN+rVV10 in our DFT code relaxed, mostly from a learned potential's proposal. Each element's binding energies are tied to one measured line, so the functionals' agreement on their size shows little, and it's their changes between members that test them. The runs have a frozen core, and on our test molecules r²SCAN's 2p shifts of Al, Si, P and S were on average 6 to 7% larger than all-electron PySCF's, by up to 0.6 eV, and some metals' were off by as large a share or more. A small shift whose initial- and final-state parts nearly cancel can be off by a larger one. A member with unlike atoms of an element gives the sort that its note names. Unless the quantity names an element, that atom can be of another element from one member to the next, as the one that binds comes first. Outside metals each face has its own zero, its vacuum level, so a change of binding energy between faces includes that of their potentials, and spectra wouldn't show it as it stands. Members can differ in their site and coverage, and their own records have the known errors."], "members": [{"member": "WOCl4", "note": "4f7/2 of surface Ir bonded to 9 Ir, and to O of the species; its own record has a doubt; its sort is unchecked against measurements", "r²SCAN": -0.08, "RPBE": -0.08, "PBEsol": -0.07}, {"member": "WCl5", "note": "4f7/2 of surface Ir bonded to 9 Ir, and to Cl and W of the species; its sort is unchecked against measurements", "r²SCAN": -0.2, "RPBE": -0.19, "PBEsol": -0.17}, {"member": "WCl6", "note": "4f7/2 of surface Ir bonded to 9 Ir, and to W of the species; its sort is unchecked against measurements", "r²SCAN": -0.01, "RPBE": -0.05, "PBEsol": -0.06}, {"member": "W(CO)6", "note": "4f7/2 of surface Ir bonded to 9 Ir, and to C of the species; its sort is unchecked against measurements", "r²SCAN": -0.15, "RPBE": -0.16}, {"member": "W(NtBu)2(NMe2)2", "note": "4f7/2 of surface Ir bonded to 9 Ir, and to N of the species; its sort is unchecked against measurements", "r²SCAN": -0.13, "RPBE": -0.13, "PBEsol": -0.12}], "agreement": {"margin": 0.1, "all methods": {"on_each_member's_sign": {"agree": 3, "disagree": 0, "too_close_to_tell": 2}, "on_each_pair's_order": {"agree": 2, "disagree": 0, "too_close_to_tell": 8}}, "RPBE against r²SCAN": {"on_each_member's_sign": {"agree": 3, "disagree": 0, "too_close_to_tell": 2}, "on_each_pair's_order": {"agree": 3, "disagree": 0, "too_close_to_tell": 7}, "mean_difference": -0.008, "mean_absolute_difference_as_percent_of_the_mean_size": 10.5, "mean_absolute_difference_in_changes_between_members_as_percent_of_their_mean_size": null}, "PBEsol against r²SCAN": {"on_each_member's_sign": {"agree": 2, "disagree": 0, "too_close_to_tell": 2}, "on_each_pair's_order": {"agree": 1, "disagree": 0, "too_close_to_tell": 5}, "mean_difference": 0.0, "mean_absolute_difference_as_percent_of_the_mean_size": 23.8, "mean_absolute_difference_in_changes_between_members_as_percent_of_their_mean_size": 38.7}}}, {"quantity": "C 1s binding energy from the Fermi level, in eV", "methods_and_checks": ["Plane-wave PAW DFT in VASP 6.6.1, as the difference of total energies with and without a core hole, corrected on a surface for the hole's periodic images. Each functional takes the same structure, which r²SCAN+rVV10 in our DFT code relaxed, mostly from a learned potential's proposal. Each element's binding energies are tied to one measured line, so the functionals' agreement on their size shows little, and it's their changes between members that test them. The runs have a frozen core, and on our test molecules r²SCAN's 2p shifts of Al, Si, P and S were on average 6 to 7% larger than all-electron PySCF's, by up to 0.6 eV, and some metals' were off by as large a share or more. A small shift whose initial- and final-state parts nearly cancel can be off by a larger one. A member with unlike atoms of an element gives the sort that its note names. Unless the quantity names an element, that atom can be of another element from one member to the next, as the one that binds comes first. Outside metals each face has its own zero, its vacuum level, so a change of binding energy between faces includes that of their potentials, and spectra wouldn't show it as it stands. Members can differ in their site and coverage, and their own records have the known errors."], "members": [{"member": "W(CO)6", "note": "1s of C in W(CO)6, bonded to O and W, and to Ir of the surface; its sort is unchecked against measurements", "r²SCAN": 285.43, "RPBE": 285.36}, {"member": "W(NtBu)2(NMe2)2", "note": "1s of C in W(NtBu)2(NMe2)2, bonded to 3 H and N; its sort is unchecked against measurements", "r²SCAN": 284.87, "RPBE": 284.88, "PBEsol": 284.84}], "agreement": {"margin": 0.1, "all methods": {"on_each_member's_sign": {"agree": 2, "disagree": 0}, "on_each_pair's_order": {"agree": 1, "disagree": 0}}, "RPBE against r²SCAN": {"on_each_member's_sign": {"agree": 2, "disagree": 0}, "on_each_pair's_order": {"agree": 1, "disagree": 0}, "mean_difference": -0.03, "mean_absolute_difference_as_percent_of_the_mean_size": 0.0, "mean_absolute_difference_in_changes_between_members_as_percent_of_their_mean_size": 14.3}}}]}